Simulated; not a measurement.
{"formula": "LiIn2CrF6", "space_group": "Fm-3m", "property": "band gap", "method": {"name": "HSE06, without phonons or spin–orbit coupling", "program": "dft", "known_error": "In our tests on 44 magnetic insulators of 3d metals, HSE06 missed the measured gap, mostly an edge of absorption, by 0.7 eV on average, and was usually too wide."}, "notes": ["Excitations within a partly filled d shell can absorb light far below this gap.", "HSE06 with spin–orbit coupling isn't set up here for magnets.", "Spin–orbit coupling, which is left out, may change this gap.", "The remaining notes are on the crystal's structure and ground state.", "r²SCAN+U can choose the wrong magnetic order, or give one to a crystal that really has none."], "caution": "The crystal's structure or ground state is in some doubt; see the notes after the results.", "structure": {"cell": {"a": 8.195}, "sites": [["Li", "4a", 0, 0, 0], ["In", "8c", 0.25, 0.25, 0.25], ["Cr", "4b", 0.5, 0.5, 0.5], ["F", "24e", 0.2641, 0, 0]], "relaxed_in": "r²SCAN+U (U = 1 eV on Cr)", "starting_structure": "a calculated one from the Alexandria database"}, "values": {"band_gap_eV": 3.2, "gap_type": "direct", "valence_top_at": "X", "conduction_bottom_at": "X", "least_direct_gap_eV": 3.2, "band_gap_with_spin_orbit_eV": null, "sizes_of_the_largest_moments_within_atomic_spheres_μB": {"Cr": 2.45}}, "ground_state": {"method": "r²SCAN+U", "program": "dft", "energy_above_hull_meV_per_atom": 61, "band_gap_eV": 2.32, "magnetic_order": "ferromagnetic", "kind_of_order_is_decided_in_this_method": false}, "notes_on_the_results": {"notes": ["Both edges belong to the majority spin.", "The remaining notes are on the crystal's structure and ground state.", "The magnetic order is undecided, since the lowest states are too close to rank with confidence.", "The gap depends on the order: in r²SCAN+U and on the same k-points, another state, with opposed spins and no net moment, has a gap that is 0.15 eV wider."]}, "run_times": {"this_property": ["HSE06 single point (10 atoms, 4×4×4 k-mesh, spin-polarised): 12 s on 16 vCPUs (AMD EPYC)."]}}